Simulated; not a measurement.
{"property": "core-level binding energies and their shifts (XPS)", "surface": "bare Mo(110)", "species": "W(NtBu)2(NMe2)2 (bis(tert-butylimido)bis(dimethylamido)tungsten), adsorbed whole. Its W is bonded to 1 Mo of the surface; 3 of its N are each bonded to 1 Mo of the surface.", "structure_from": "r²SCAN+rVV10 in our DFT code relaxed it, after a search with a learned potential. It's the lowest structure found in which the adsorbate stays whole, but the search also met a lower product of a reaction. In that functional it lies at -4.71 eV from the clean slab and the free adsorbate.", "series": ["Core levels after adsorption of compounds of W on bare Mo(110), changing the ligands", "Core levels after adsorption of W(NtBu)2(NMe2)2 on the close-packed faces of bare metals, changing the metal", "Core levels after adsorption of W(NtBu)2(NMe2)2 on the metals, nitrides and oxides that meet in selective deposition, changing the surface"], "slab": "The slab was cut from the bulk crystal, with 4 atomic layers. The lowest 2 are held at the bulk's places. Its pattern was then repeated in a wider cell. Here its cell has 88 Mo, W, 12 C, 4 N and 30 H in all, on 1.54 nm², which makes 0.65 of the added species per nm².", "definition": "A binding energy is the energy that takes one electron out of that atom's core shell, with the other electrons relaxed and the nuclei held, as in the main line of an X-ray photoelectron spectrum (XPS). It counts from the Fermi level. For a shift from a gas, the clean face's work function is added. A shift is this line less the other, so that a positive one is a higher binding energy. Its initial-state part is the change in the depth of the shell's Kohn–Sham level without a hole, and its final-state part is the rest, which is negative where the hole is better screened. Satellites, multiplets and vibrations are left out.", "method": "Plane-wave PAW DFT in VASP 6.6.1, in r²SCAN, RPBE and PBEsol, all on that one structure, with a cutoff of 450 eV, real-space projectors, Gaussian smearing of 0.15 eV, a shifted 3×3 mesh, and the Coulomb kernel cut off across the vacuum. The PAW files are Mo_sv, W_sv_GW, C, N_GW and H. Each energy is the difference of two self-consistent total energies, with and without the hole (ΔSCF). The hole is spherical and has no spin, and the rest of the core is frozen. The runs have no spin. The electron goes to the Fermi level. Our own classical correction, for a charge and its mirror image with the calculated dipole, takes out the repulsion of the hole's periodic images. Charges are Bader's, from critic2, and count the hole's own. They're only a rough guide to a shift, since a hole makes its atom's basin swell, and the border between two atoms of one element moves easily. So a species' gain of Bader electrons overstates what the hole draws from the slab, most of all where its atom is bonded to the surface. A bond here is a distance within about 0.4 Å of the sum of two covalent radii.", "scale": "The calculation gives only differences, so each functional is made to match one measured line of each element, which no shift depends on: W 4f7/2 at 31.4 eV from the Fermi level in tungsten (as given by the X-Ray Data Booklet); N 1s at 405.52 eV in NH3 gas (as given by Jana and Herbert, 2023); C 1s at 290.84 eV in CH4 gas (as given by Wang and Chong, 2025); Mo 3d5/2 at 227.9 eV from the Fermi level in molybdenum (as given by the X-Ray Data Booklet).", "known_errors": "Our lab check was on faces of metals, clean and with atoms or small molecules. r²SCAN missed 19 measured shifts of the substrate's own top atoms by 0.07 eV on average, or 20% of their mean size (RPBE by 0.06 eV and PBEsol by 0.06 eV), and by 0.1 at most, and had the right sign in 15 of the 15 of 0.2 eV or more. It missed 34 binding energies by 0.20 eV on average, or 0.05% (RPBE by 0.26 eV and PBEsol by 0.27 eV), and by 0.7 at most. In a change of those from one species or surface to another it missed by 0.29 eV, or 23% of the changes' mean size. That met our own marks. It had no case like this one, with such a species on this sort of substrate, so these values' errors may be larger. A transition metal's own line in a compound is less sure: r²SCAN missed 6 measured shifts of Ti, Cr, Fe and Co between gases by 0.45 eV on average, or 18% (HSE06 by 0.30 eV). The scale of W is set in a metallic crystal, and carries over to other materials less well. On such scales r²SCAN's binding energies of gases were off from measurements by -0.1 to +0.1 eV for Sn, -1.2 to -0.3 eV for Ti, -1.1 to -0.3 eV for Cr, +0.3 to +0.4 eV for Fe and +0.2 to +0.9 eV for Co (at most 0.3%), and no other element was tested. A distance between such a line and another element's has that error too, and shifts between like compounds should be surer. On the molecules by which we chose the PAW files, r²SCAN's shifts differed on average from those of all-electron PySCF, whose whole core relaxes, by 0.07 eV for W (1%; 4 molecules; 0.03 eV in the final-state part alone), 0.04 eV for N (1%; 8 molecules; 0.02 eV in the final-state part alone), 0.05 eV for C (1%; 10 molecules; 0.03 eV in the final-state part alone) and 0.17 eV for Mo (3%; 4 molecules; 0.04 eV in the final-state part alone). In tests on Al, Cu or Ru, a line moved by 0.02 eV on average and 0.07 at most with the holes twice as far apart, at the same coverage (6 holes, in PBEsol); by 0.01 eV on average and 0.02 at most with a finer k-mesh (6 holes, in PBEsol); by 0.04 eV on average and 0.14 at most with a cutoff of 600 eV and exact projectors (6 holes, in r²SCAN). At the top of a tall species the holes' distance moved one by 0.11 eV. No thicker slab of a metal was tested. No shift of a surface species from a free molecule was checked against measurements, and such a one also has the error of the face's vacuum level. The lines are for this coverage, and include the field of the species in the other cells. In three PBEsol tests outside metals, a quarter of the coverage moved a line by 0.14 to 0.37 eV, or 14 to 27% of the species' change to the vacuum level. A line also depends on its structure: bonds 0.02 Å shorter moved one molecule's Hf 4f by 0.22 eV.", "doubts_on_the_structure": ["It counts as whole, but has 1 W–N bond stretched by over 18%, and so has gone part of the way to a reaction."], "substrate": {"about": "Its own lines are of a hole in a supercell of 64 atoms of the bulk crystal, at the slab's calculated lattice. The scales' crystals have lattices of their own, so even a pure metal's line can differ a little from the one that sets its scale.", "binding_energy_eV": {"Mo 3d5/2": {"r²SCAN": 227.9, "RPBE": 227.9, "PBEsol": 227.9}}, "clean_face's_work_function_eV": {"r²SCAN": 4.63, "RPBE": 4.45, "PBEsol": 4.74}, "work_function_with_the_species_in_r²SCAN_eV": 3.27}, "lines": [{"line": "W 4f7/2", "atom": "W1", "which_is": "W in W(NtBu)2(NMe2)2, bonded to 4 N, and to Mo of the surface", "atoms_like_it_with_itself": 1, "bond_lengths_ang": {"N": [1.96, 1.99, 2.0, 2.47], "surface Mo": [2.67]}, "height_over_the_clean_face's_outermost_heavy_atom_ang": 2.3, "binding_energy_eV": {"r²SCAN": 31.93, "RPBE": 31.87, "PBEsol": 31.84}, "shifts": [{"from": "free W(NtBu)2(NMe2)2's W bonded to 4 N", "eV": {"r²SCAN": -1.58, "RPBE": -1.54, "PBEsol": -1.28}, "initial-state_part_in_r²SCAN_eV": 1.08, "final-state_part_in_r²SCAN_eV": -2.66}], "in_r²SCAN": {"bader_charge_without_and_with_the_hole_e": [1.5, 1.1], "species'_gain_of_bader_electrons_with_the_hole": 1.11, "correction_for_the_hole's_images_already_included_eV": 0.0}}, {"line": "N 1s", "atom": "N2", "which_is": "N in W(NtBu)2(NMe2)2, bonded to C and W, and to Mo of the surface", "atoms_like_it_with_itself": 2, "bond_lengths_ang": {"C": [1.48], "W": [2.0], "surface Mo": [1.99]}, "height_over_the_clean_face's_outermost_heavy_atom_ang": 2.3, "binding_energy_eV": {"r²SCAN": 396.9, "RPBE": 396.98, "PBEsol": 397.18}, "shifts": [{"from": "free W(NtBu)2(NMe2)2's N bonded to C and W", "eV": {"r²SCAN": -0.53, "RPBE": -0.55, "PBEsol": -0.36}, "initial-state_part_in_r²SCAN_eV": 1.79, "final-state_part_in_r²SCAN_eV": -2.32}], "in_r²SCAN": {"bader_charge_without_and_with_the_hole_e": [-1.22, -1.19], "species'_gain_of_bader_electrons_with_the_hole": 0.83, "correction_for_the_hole's_images_already_included_eV": 0.0}}, {"line": "C 1s", "atom": "C3", "which_is": "C in W(NtBu)2(NMe2)2, bonded to 3 H and N", "atoms_like_it_with_itself": 4, "bond_lengths_ang": {"H": [1.09, 1.1, 1.11], "N": [1.46]}, "height_over_the_clean_face's_outermost_heavy_atom_ang": 2.9, "binding_energy_eV": {"r²SCAN": 285.28, "RPBE": 285.24, "PBEsol": 285.21}, "shifts": [{"from": "free W(NtBu)2(NMe2)2's C bonded to 3 H and N", "eV": {"r²SCAN": -0.95, "RPBE": -1.1, "PBEsol": -0.89}, "initial-state_part_in_r²SCAN_eV": 1.35, "final-state_part_in_r²SCAN_eV": -2.3}], "in_r²SCAN": {"bader_charge_without_and_with_the_hole_e": [0.32, -0.8], "species'_gain_of_bader_electrons_with_the_hole": 0.57, "range_of_the_like_atoms'_initial-state_shifts_from_this_one_eV": [-0.12, 0.19], "correction_for_the_hole's_images_already_included_eV": -0.01}}, {"line": "N 1s", "atom": "N4", "which_is": "N in W(NtBu)2(NMe2)2, bonded to 2 C and W, and to Mo of the surface", "atoms_like_it_with_itself": 1, "bond_lengths_ang": {"C": [1.46, 1.46], "W": [2.47], "surface Mo": [2.17]}, "height_over_the_clean_face's_outermost_heavy_atom_ang": 2.3, "binding_energy_eV": {"r²SCAN": 398.15, "RPBE": 398.19, "PBEsol": 398.36}, "shifts": [{"from": "free W(NtBu)2(NMe2)2's N bonded to 2 C and W", "eV": {"r²SCAN": -0.55, "RPBE": -0.63, "PBEsol": -0.4}, "initial-state_part_in_r²SCAN_eV": 1.55, "final-state_part_in_r²SCAN_eV": -2.1}], "in_r²SCAN": {"bader_charge_without_and_with_the_hole_e": [-1.23, -1.19], "species'_gain_of_bader_electrons_with_the_hole": 0.66, "correction_for_the_hole's_images_already_included_eV": -0.01}}, {"line": "N 1s", "atom": "N5", "which_is": "N in W(NtBu)2(NMe2)2, bonded to 2 C and W", "atoms_like_it_with_itself": 1, "bond_lengths_ang": {"C": [1.45, 1.45], "W": [1.99]}, "height_over_the_clean_face's_outermost_heavy_atom_ang": 3.7, "binding_energy_eV": {"r²SCAN": 398.08, "RPBE": 398.12, "PBEsol": 398.27}, "shifts": [{"from": "free W(NtBu)2(NMe2)2's N bonded to 2 C and W", "eV": {"r²SCAN": -0.6, "RPBE": -0.69, "PBEsol": -0.48}, "initial-state_part_in_r²SCAN_eV": 1.32, "final-state_part_in_r²SCAN_eV": -1.92}], "in_r²SCAN": {"bader_charge_without_and_with_the_hole_e": [-1.24, -1.18], "species'_gain_of_bader_electrons_with_the_hole": 0.76, "correction_for_the_hole's_images_already_included_eV": -0.03}}, {"line": "C 1s", "atom": "C6", "which_is": "C in W(NtBu)2(NMe2)2, bonded to N and 3 C", "atoms_like_it_with_itself": 2, "bond_lengths_ang": {"N": [1.48], "C": [1.53, 1.53, 1.54]}, "height_over_the_clean_face's_outermost_heavy_atom_ang": 3.3, "binding_energy_eV": {"r²SCAN": 285.94, "RPBE": 285.93, "PBEsol": 286.01}, "shifts": [{"from": "free W(NtBu)2(NMe2)2's C bonded to N and 3 C", "eV": {"r²SCAN": -0.42, "RPBE": -0.54, "PBEsol": -0.36}, "initial-state_part_in_r²SCAN_eV": 1.48, "final-state_part_in_r²SCAN_eV": -1.9}], "in_r²SCAN": {"bader_charge_without_and_with_the_hole_e": [0.42, -0.66], "species'_gain_of_bader_electrons_with_the_hole": 0.64, "range_of_the_like_atoms'_initial-state_shifts_from_this_one_eV": [0.0, 0.1], "correction_for_the_hole's_images_already_included_eV": -0.02}}, {"line": "C 1s", "atom": "C7", "which_is": "C in W(NtBu)2(NMe2)2, bonded to 3 H and C", "atoms_like_it_with_itself": 6, "bond_lengths_ang": {"H": [1.09, 1.09, 1.11], "C": [1.54]}, "height_over_the_clean_face's_outermost_heavy_atom_ang": 3.1, "binding_energy_eV": {"r²SCAN": 284.44, "RPBE": 284.46, "PBEsol": 284.42}, "shifts": [{"from": "free W(NtBu)2(NMe2)2's C bonded to 3 H and C", "eV": {"r²SCAN": -0.78, "RPBE": -0.92, "PBEsol": -0.73}, "initial-state_part_in_r²SCAN_eV": 1.53, "final-state_part_in_r²SCAN_eV": -2.31}], "in_r²SCAN": {"bader_charge_without_and_with_the_hole_e": [-0.02, -1.1], "species'_gain_of_bader_electrons_with_the_hole": 0.56, "range_of_the_like_atoms'_initial-state_shifts_from_this_one_eV": [-0.11, 0.32], "correction_for_the_hole's_images_already_included_eV": -0.01}}, {"line": "Mo 3d5/2", "atom": "Mo8", "which_is": "surface Mo bonded to 10 Mo, and to N of the species", "atoms_like_it_with_itself": 3, "bond_lengths_ang": {"Mo": "2.63 to 3.22", "species N": [2.17]}, "height_over_the_clean_face's_outermost_heavy_atom_ang": 0.2, "binding_energy_eV": {"r²SCAN": 227.87, "RPBE": 227.84, "PBEsol": 227.85}, "shifts": [{"from": "the substrate's own line", "eV": {"r²SCAN": -0.03, "RPBE": -0.05, "PBEsol": -0.05}, "initial-state_part_in_r²SCAN_eV": 0.09, "final-state_part_in_r²SCAN_eV": -0.12}], "in_r²SCAN": {"bader_charge_without_and_with_the_hole_e": [0.35, -0.11], "range_of_the_like_atoms'_initial-state_shifts_from_this_one_eV": [-0.12, 0.1], "correction_for_the_hole's_images_already_included_eV": 0.0}}, {"line": "Mo 3d5/2", "atom": "Mo9", "which_is": "surface Mo bonded to 10 Mo, and to W of the species", "atoms_like_it_with_itself": 1, "bond_lengths_ang": {"Mo": "2.63 to 3.24", "species W": [2.67]}, "height_over_the_clean_face's_outermost_heavy_atom_ang": 0.0, "binding_energy_eV": {"r²SCAN": 227.64, "RPBE": 227.63, "PBEsol": 227.63}, "shifts": [{"from": "the substrate's own line", "eV": {"r²SCAN": -0.25, "RPBE": -0.26, "PBEsol": -0.26}, "initial-state_part_in_r²SCAN_eV": -0.24, "final-state_part_in_r²SCAN_eV": -0.01}], "in_r²SCAN": {"bader_charge_without_and_with_the_hole_e": [0.01, -0.47], "correction_for_the_hole's_images_already_included_eV": 0.0}}], "agreement_of_the_functionals": {"shifts_whose_sign_they_agree_on": 8, "shifts_whose_sign_they_disagree_on": 0, "other_shifts_within_0.1_eV_of_zero_in_one_or_more": 1, "their_mean_span": "0.17 eV, or 27% of the shifts' mean size"}, "clean_face's_top_atoms'_binding_energies_in_r²SCAN_eV": ["Mo bonded to 10 Mo, 0.0 Å deep: 227.71", "Mo bonded to 14 Mo, 2.1 Å deep: 228.03"], "structure": {"about": "In Å, with z along the outward normal. The atoms with lines are numbered, and the rest of the species and the slab's nearest atoms follow.", "cell_ang": [[12.963, 0.0, 0.0], [-6.1, 11.862, 0.0], [0.0, 0.0, 23.0]], "atoms": ["W1 0.00 0.00 0.00", "N2 -1.33 -1.49 0.02", "C3 3.03 1.59 0.61", "N4 1.70 1.79 0.04", "N5 -0.91 1.10 1.38", "C6 -2.14 -2.22 1.03", "C7 -2.05 -3.74 0.81", "Mo8 1.70 1.62 -2.13", "Mo9 -0.88 1.11 -2.27", "C 1.54 -3.29 1.03", "C 2.24 -1.94 0.93", "C 3.72 -2.19 0.66", "C 2.10 -1.23 2.29", "N 1.60 -1.13 -0.13", "H 1.64 -3.84 0.08", "H 0.48 -3.15 1.25", "H 1.99 -3.92 1.80", "H 4.26 -1.30 0.34", "H 4.21 -2.57 1.56", "H 3.87 -3.00 -0.08", "H 1.06 -0.98 2.49", "H 2.70 -0.32 2.33", "H 2.44 -1.90 3.10", "C -3.61 -1.83 0.89", "C -1.69 -1.90 2.46", "H -2.56 -4.00 -0.14", "H -1.03 -4.11 0.78", "H -2.60 -4.28 1.58", "H -3.76 -0.75 0.87", "H -4.06 -2.27 -0.02", "H -4.20 -2.26 1.71", "H -0.66 -2.20 2.63", "H -2.32 -2.45 3.17", "H -1.79 -0.84 2.66", "C -2.30 1.51 1.37", "C -0.27 1.52 2.61", "H -2.37 2.61 1.40", "H -2.80 1.18 0.46", "H -2.85 1.12 2.24", "H -0.43 2.59 2.80", "H 0.80 1.33 2.58", "H -0.69 0.98 3.48", "C 1.26 3.11 0.46", "H 3.02 1.73 1.71", "H 3.75 2.34 0.22", "H 3.40 0.60 0.39", "H 1.39 3.26 1.55", "H 0.21 3.29 0.21", "H 1.89 3.93 0.02", "Mo 1.49 -1.09 -2.12", "Mo -1.28 -1.51 -1.96", "Mo 3.71 -3.23 -2.31", "Mo -3.96 -2.11 -2.26", "Mo -1.68 -4.29 -2.24", "Mo 2.16 4.36 -2.26", "Mo 1.00 -3.77 -2.29", "Mo 4.45 2.20 -2.27", "Mo 0.24 0.02 -4.41", "Mo -0.53 3.81 -2.30", "Mo -2.06 2.22 -4.46", "Mo -3.56 0.59 -2.32", "Mo 0.62 2.72 -4.42", "Mo 4.12 -0.49 -2.31", "Mo 2.90 0.55 -4.40", "Mo 2.51 7.03 -2.29", "Mo -2.42 -0.49 -4.43", "Mo -3.18 3.26 -2.29", "Mo 3.28 3.25 -4.39", "Mo -6.58 -2.66 -2.31", "Mo 3.30 -5.91 -2.28"]}, "run_times": ["the ground state of a slab in VASP, in PBEsol and then RPBE and then r²SCAN (135 atoms): 8,817 s on 16 vCPUs (AMD EPYC).", "a core hole of a slab in VASP, in PBEsol and then RPBE and then r²SCAN, 9 runs (135 atoms): 8,306 to 12,982 s each on 16 vCPUs (AMD EPYC, Intel Xeon)."]}